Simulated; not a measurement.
{"formula": "Ce2RhN3", "space_group": "Immm", "property": "optical response and colour of a metal", "method": {"name": "r²SCAN", "program": "dft", "known_error": "In our tests on 21 metals, its reflectance near 633 nm missed the measured one by 4 percentage points in the median, but by 19 to 28 in copper, TiN and AuAl₂, and in an earlier test by 38 in VN."}, "notes": ["The spectrum is that of independent particles, without local fields or spin–orbit coupling. The free electrons' damping isn't calculated, but taken as 0.1 eV. The transitions between bands are smeared by 0.1 eV, and their lifetimes, which would smooth peaks and dips, are left out.", "A reflectance is a flat surface's at normal incidence, and the colour is that of its mirror reflection in daylight. They and ε are means over polarisations. The film is free-standing and has that mean ε, and the sunlight is AM1.5G. The sphere is far smaller than the wavelength, and a value for a range is a mean over photon energy. The dip is the lowest clear local minimum from 390 to 750 nm, and its place is only rough.", "Correlation, which makes the electrons of a narrow f band heavier, is left out, so the real plasma energies are probably lower. r²SCAN misplaces the f levels of Ce, so the transitions from or to them are unreliable.", "The lowest plasmon is taken as the first energy at which ε₁ rises through zero with an ε₂ under 2, or under 5 if that zero is sharp. The strongest peak of energy loss can lie far higher. Over 8 eV ε₁ often grazes zero, so the plasmon can be many eV wide, and another zero could have counted. Its energy hasn't been tested against measurement.", "The remaining notes are on the crystal's structure and ground state.", "r²SCAN leaves the 4f electron of trivalent Ce at the Fermi level, which can make an insulator a metal. A partly filled 4f shell has several states in r²SCAN, and a calculation can end in one that is up to 0.1 eV per atom above the lowest."], "structure": {"cell": {"a": 3.439, "b": 3.92, "c": 12.344}, "sites": [["Ce", "4i", 0, 0, 0.3544], ["Rh", "2a", 0, 0, 0], ["N", "2d", 0.5, 0, 0.5], ["N", "4i", 0, 0, 0.1704]], "relaxed_in": "r²SCAN", "starting_structure": "a calculated one, made by putting other elements into a structure from the Materials Project or the Crystallography Open Database and relaxing it with the learned potential PET-OMat"}, "values": {"unscreened_plasma_energy_of_free_electrons_eV": 1.83, "least_unscreened_plasma_energy_over_polarisations_eV": 0.43, "polarisation_of_plasmon_and_onset": "along b", "lowest_plasmon_eV": 12.7, "interband_onset_eV": null, "reflectance_percent": {"450 nm": 37, "550 nm": 36, "633 nm": 49, "650 nm": 49}, "permittivity_at_633_nm": {"ε1": -0.52, "ε2": 16}, "dip_in_reflectance": {"wavelength_nm": 520, "reflectance_percent": 31}, "interband_ε2": {"0.5 eV": 15, "0.75 eV": 31, "1 eV": 21, "1.25 eV": 16, "1.5 eV": 18, "2 eV": 14, "3 eV": 8.3, "5 eV": 5.5}, "plasmonic_quality_−ε1/ε2_at_633_nm": 0.03, "colour_CIELAB": {"L*": 68, "a*": 12, "b*": 2, "C*": 12}, "sunlight_absorbed_by_an_opaque_piece_percent": 55, "daylight_through_a_10_nm_film_percent": 42, "width_of_hyperbolic_range_eV": 0.0, "absorption_of_a_small_sphere_in_water_um2_per_um3": {"400 to 700 nm": 17, "700 to 1350 nm": 5.8}, "mean_interband_ε2_from_800_to_2500_nm": 21}, "ground_state": {"method": "r²SCAN", "program": "dft", "energy_above_hull_meV_per_atom": 0, "magnetic_order": "none"}, "notes_on_the_results": {"notes": ["The free electrons' plasma energy is 1.83 eV (2.2 along a, 2.2 along b and 0.4 along c). The plasmon is given for light polarised along b, where the crystal conducts best. That polarisation's ε₁ first rises through zero at 0.38 eV, but with an ε₂ of 24 that is too damped to count as a plasmon. The lowest zero that is sharp, or has little loss, is the plasmon at 12.70 eV.", "Up to 8 eV, the mean ε₂ of the transitions between bands has local peaks of 31 at 0.8 eV, 19 at 1.7 eV, 10 at 2.8 eV and 10 at 7.0 eV. For light polarised along b, the ε₂ of the transitions between bands is already over 1 at 0.3 eV, the lowest energy that is looked at, so no onset is given. A clear window, in which it stays under 1 just above the plasmon, is looked for only where the plasmon lies under 5 eV.", "At 633 nm, by axis, ε is −0.54 + 9.9i along a, 2.7 + 13i along b and −3.8 + 25i along c. Depending on the polarisation, it reflects 43% along a, 43% along b and 60% along c, a contrast of 17 points.", "Between 0.5 and 5 eV, a small sphere of it in water absorbs with its most prominent peak at 4.84 eV, where its cross-section for each volume is 43 μm² per μm³ and ε is 1.9 + 6.2i for the polarisation that absorbs most. The sphere's plasmon needs ε₁ near −3.5 and a small ε₂.", "From 7.01 eV to 8 eV, the highest that is looked at, ε₁ is negative for one polarisation and positive for another, and that is the widest of several such stretches. But to count as hyperbolic it has to be larger in size than ε₂ in both, and no such range is 0.05 eV wide. Within that stretch it comes nearest at 7.14 eV, where ε is 3.2 + 6.7i along a, 3.0 + 8.6i along b and −5.7 + 12i along c."]}, "run_times": {"this_property": ["r²SCAN single point with independent-particle optics (6 atoms, 720 k-points, 180-point k-mesh for the optics, 85 bands, k·p interpolation between the k-points): 33 s on 4 vCPUs (AMD EPYC)."]}}